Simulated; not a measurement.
{"formula": "CuZnP", "space_group": "R3m", "property": "plasma frequency and Fermi velocity", "method": {"name": "r²SCAN", "program": "The DFT code and BoltzTraP2 26.3.1", "known_error": "In our tests on 28 metals, its plasma frequencies missed the measured ones by 13% in the median and were mostly too high, most of all in the magnets Fe and FeSn, at 1.7 and 2.6 times the measured."}, "notes": ["BoltzTraP2 interpolated the bands from 8993 irreducible k-points. The sums over the Fermi surface are at 300 K, without spin–orbit coupling. The plasma frequency is Drude's, unscreened. All electrons are taken to have one mean free path λ, which isn't calculated. Correlations that make electrons heavier are left out."], "caution": "Some of these results are doubtful; see the notes after them.", "structure": {"cell": {"a": 3.984, "c": 10.513}, "sites": [["Cu", "3a", 0, 0, 0], ["Zn", "3a", 0, 0, 0.4337], ["P", "3a", 0, 0, 0.6569]], "relaxed_in": "r²SCAN", "starting_structure": "a calculated one from the Alexandria database"}, "values": {"plasma_frequency_eV": 1.42, "rms_fermi_velocity_1e5_m_per_s": 3.96, "resistivity_times_mean_free_path_1e-16_ohm_m2": 103, "lowest_plasma_frequency_eV": 1.22, "highest_plasma_frequency_eV": 1.5, "resistivity_times_mean_free_path_along_best_axis_1e-16_ohm_m2": 88.9, "resistivity_times_mean_free_path_along_worst_axis_1e-16_ohm_m2": 148}, "ground_state": {"method": "r²SCAN", "program": "dft", "energy_above_hull_meV_per_atom": 44, "magnetic_order": "none"}, "notes_on_the_results": {"notes": ["The plasma frequency is 1.50 eV in the ab plane and 1.22 along c, with a root mean square of 1.42. On their own k-mesh, these sums have 0.079 states per eV and atom at the Fermi level.", "The resistivity times λ is 88.9 × 10⁻¹⁶ Ω m² in the ab plane and 148 along c, with a harmonic mean of 103.", "In this method it has few carriers, whose number rests on a slight overlap of the bands, so these figures are only rough.", "The remaining notes are on the crystal's structure and ground state.", "The crystal's relaxation began in space group Cm with 3 atoms in the primitive cell, and ended within 0.03 Å of the higher symmetry of space group R3m."]}, "run_times": {"this_property": ["r²SCAN single point with band energies, 5 runs (3 atoms, 945 k-points): from 11 s (bands at 320 k-points) to 29 s (bands at 433 k-points) on 4 vCPUs (AMD EPYC), summing to 86 s.", "r²SCAN single point with band energies, 4 runs (3 atoms, 945 k-points): from 12 s (bands at 2,998 k-points) to 16 s (bands at 3,048 k-points) on 16 vCPUs (AMD EPYC), summing to 54 s.", "BoltzTraP2, band interpolation and Boltzmann transport, 3 runs (3 atoms, 3 bands): from 7 s (433 irreducible k-points) to 47 s (3,048 irreducible k-points) on 4 vCPUs (Intel Xeon), summing to 62 s.", "BoltzTraP2, band interpolation and Boltzmann transport (3 atoms, 3 bands, 8,993 irreducible k-points): 3.7 min on 32 vCPUs (AMD EPYC).", "Together these used 2.4 vCPU-hours."]}}